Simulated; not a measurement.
{"formula": "WMoCr", "space_group": "P3m1", "property": "magnetic ground state among collinear orders", "method": {"name": "r²SCAN", "program": "dft", "known_error": "On metals of V to Ni other than oxides and halides in our tests, it told rightly whether a magnet has a net moment or is an antiferromagnet in 82 of 96, made strong magnets' net moments 14% too large on average, and gave moments to 13 of 22 that have no magnetic order. Its competing phases and elements may have used any of our builds. Put on one zero, their energies agreed within 0.13 meV per atom in nine of ten, but about one magnetic run in fifty ended in another state."}, "notes": ["The moments are spins alone, and a site's is that within a sphere whose radius is about 0.4 of its atom's shortest bond.", "A label such as W1 counts that element's sites, in the structure's order.", "Moments that are too large can reverse the polarisation's sign, as they do in iron.", "r²SCAN puts the magnetic metals Cr, Fe and Co too low in energy beside many of their compounds, so one that has been made can seem unstable, most of all where that element is among its competing phases.", "In our tests r²SCAN made most magnetic metals' net moments too large, a few by over half. A weak moment can be several times too large, and even a large one may not be real."], "caution": "Some of these results are doubtful; see the notes after them.", "values": {"magnetic_order": "ferromagnetic", "kind_of_order_is_decided_in_this_method": true, "net_moment_μB_per_formula_unit": 0.24, "magnetisation_T": 0.063, "site_moments_μB": {"W1": -0.22, "W2": -0.2, "Mo1": 0.13, "Mo2": -0.26, "Cr1": 0.6, "Cr2": 0.56}, "spin_polarisation_at_fermi_level_percent": -17, "list_of_orders": [{"order": "parallel spins", "energy_meV_per_magnetic_atom": 0}, {"order": "no moments", "energy_meV_per_magnetic_atom": 9.5}]}, "structure": {"cell": {"a": 4.33, "c": 5.32}, "sites": [["W", "1a", 0, 0, 0], ["W", "1b", "1/3", "2/3", 0.3237], ["Mo", "1a", 0, 0, 0.4996], ["Mo", "1c", "2/3", "1/3", 0.6719], ["Cr", "1b", "1/3", "2/3", 0.8355], ["Cr", "1c", "2/3", "1/3", 0.161]], "relaxed_in": "r²SCAN", "starting_structure": "a calculated one from the Alexandria database"}, "ground_state": {"method": "r²SCAN", "program": "dft", "energy_above_hull_meV_per_atom": 143}, "notes_on_the_results": {"notes": ["By their coarse meshes of k-points, the list's energies can be several meV off.", "The polarisation is averaged over about 0.1 eV, and is negative since it favours the minority spin.", "The opposed moments on Mo are too small to count in the order's name, and over 0.5 μB they would make it ferrimagnetic. DFT often gives a metal weak moments that the real one lacks, so this one's may not be real.", "This is the lowest state found from 39 collinear starts. The list's distances and energies, per Cr, are from rougher runs with fewer k-points, on the structure relaxed from parallel spins. With the two compared states relaxed and with the full k-points, the best other state lies 5.2 meV per Cr higher.", "Its bands and formation energy have no values with spin–orbit coupling, since the further runs for that didn't find the crystal's magnetic state again."]}}